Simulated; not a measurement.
{"formula": "EuAl2O(BO3)2", "space_group": "R32", "property": "orbital make-up of the electronic states", "method": {"name": "r²SCAN, with Löwdin's projections of the states", "program": "our DFT code", "known_error": "In our tests on 61 crystals, our DFT code and VASP agreed within 0.05 eV on a centre and 1 point on a share nine times in ten, but another choice of orbitals often changes a share by 10 to 60% of itself, and typically moves a centre by 0.1 eV, or by 0.3 for an early metal's d and 0.7 for a metal's p."}, "notes": ["Our DFT code projects the states on free atoms' orbitals, made orthogonal by Löwdin's method, and our own script averages over energy, so counts and shares are approximate.", "A shell's centre is the mean energy of the middle 80% of its filled states, over all its element's atoms, and its marks are the means around their 10% and 90% points. Its count includes its share of the bonds, so a formally empty shell has one too.", "Energies are from the valence-band top, and states are counted down to −12 eV. A shell may have gaps between its marks, so its centre is a mean and needn't be a level. Weight in a distant band can pull a mark far out, and the centre too.", "The shares of the highest filled and the lowest empty state are means over any states that are degenerate with them. Those within 0.3 eV can differ, since a flatter band nearby can outweigh that state.", "The d shell of Eu is wide enough to take in part of the neighbours' states, so its weight in the filled states can be too high.", "These states are calculated without spin–orbit coupling, which would split Eu 4f.", "The remaining notes are on the crystal's structure and ground state.", "r²SCAN can make the volume of a compound of divalent Eu 5% too small.", "r²SCAN puts europium's filled 4f states too high, so the real gap may be much wider than r²SCAN's.", "r²SCAN can choose the wrong magnetic order, or give one to a crystal that really has none."], "caution": "Some of these results are doubtful; see the notes after them.", "values": {"filled_shells": {"Eu 5d": {"electrons_per_atom": 0.7, "centre_eV": -7.19, "lower_mark_eV": -10.4, "upper_mark_eV": -5.4}, "Eu 4f": {"electrons_per_atom": 7.0, "centre_eV": -0.04, "lower_mark_eV": -0.1, "upper_mark_eV": 0.0}, "Al 3p": {"electrons_per_atom": 0.7, "centre_eV": -7.85, "lower_mark_eV": -10.7, "upper_mark_eV": -5.0}, "B 2p": {"electrons_per_atom": 1.0, "centre_eV": -9.11, "lower_mark_eV": -10.4, "upper_mark_eV": -7.6}, "O 2p": {"electrons_per_atom": 5.0, "centre_eV": -7.18, "lower_mark_eV": -10.6, "upper_mark_eV": -5.0}}, "shares_within_0.3_eV_of_the_valence_band_top_percent": {"Eu 4f": 99}, "shares_within_0.3_eV_of_the_conduction_band_bottom_percent": {"Al 3p": 8, "B 2p": 2, "Eu 5d": 2, "Eu 4f": 2, "O 2p": 1, "the rest": 86}, "shares_of_the_highest_filled_state_percent": {"Eu 4f": 99, "O 2p": 1}, "shares_of_the_lowest_empty_state_percent": {"Al 3p": 5, "Eu 4f": 3, "B 2p": 2, "Eu 5d": 2, "the rest": 87}, "other_spins_edge_below_the_valence_band_top_eV": 4.58, "other_spins_edge_above_the_conduction_band_bottom_eV": 0.11, "top_and_bottom_have_opposite_spins": false}, "structure": {"cell": {"a": 4.9, "c": 24.077}, "sites": [["Eu", "3a", 0, 0, 0], ["Al", "6c", 0, 0, 0.4303], ["B", "6c", 0, 0, 0.2653], ["O", "3b", 0, 0, 0.5], ["O", "18f", 0.0295, 0.4201, 0.9342]], "relaxed_in": "r²SCAN", "starting_structure": "a calculated one, made by putting other elements into a structure from the Materials Project or the Crystallography Open Database and relaxing it with the learned potential PET-OMat"}, "ground_state": {"method": "r²SCAN", "program": "our DFT code", "energy_above_hull_meV_per_atom": 27, "magnetic_order": "ferromagnetic", "kind_of_order_is_decided_in_this_method": false}, "notes_on_the_results": {"notes": ["What a shell has below the lowest energy that is counted, as in the 2s bands of N, O and F, is left out, so its count can be short. That limit may run through a band here, so the marks and centres of Al 3p, B 2p and O 2p may depend on it.", "The rest of the states lies in shells that aren't named, such as most elements' outer s, or in no orbital, as between the atoms. At the conduction-band bottom it is so large that the named shells are a poor description. Most metals' empty p shells aren't projected on, so their neighbours' counts and shares take in part of that weight.", "The remaining notes are on the crystal's structure and ground state.", "The magnetic order is undecided, since the lowest states are too close to rank with confidence.", "The gap depends on the order: in r²SCAN and on the same k-points, another state, with opposed spins and no net moment, has a gap that is 0.05 eV wider."]}, "run_times": {"this_property": ["Our DFT code, r²SCAN single point with density of states (12 atoms, 7×7×7 k-mesh, 13×13×13 k-mesh for the density of states, spin-polarised): 83 s on 16 vCPUs (Intel Xeon)."]}}